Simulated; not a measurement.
{"formula": "Li4SrAs2", "space_group": "R-3m", "property": "effective masses", "method": {"name": "r²SCAN without spin–orbit coupling or phonons, as the bare bands' conductivity masses, averaged over each edge's carriers at 300 K", "program": "The DFT code and BoltzTraP2 26.3.1", "known_error": "In our tests against HSE06 with spin–orbit coupling, r²SCAN's mean masses were 8% off for the electrons of 12 semiconductors and 13% off for the holes of nine, which were mostly too light."}, "notes": ["A carrier's mass is the harmonic mean over directions.", "The distance to the next band is the least at one k-point, among the states within 0.1 eV of the edge.", "Spin–orbit coupling splits a degenerate valence top, and can make the holes' density-of-states mass lighter.", "Coordinates of k are in the reciprocal axes of the conventional cell.", "The remaining notes are on the crystal's structure and ground state.", "The gap in r²SCAN is typically 20 to 30% too narrow, by our tests."], "structure": {"cell": {"a": 4.401, "c": 24.042}, "sites": [["Li", "6c", 0, 0, 0.1375], ["Li", "6c", 0, 0, 0.4295], ["Sr", "3a", 0, 0, 0], ["As", "6c", 0, 0, 0.2465]], "relaxed_in": "r²SCAN", "starting_structure": "a calculated one, made by putting other elements into a structure from the Materials Project or the Crystallography Open Database and relaxing it with the learned potential PET-OMat"}, "values": {"electron_mass_mₑ": 0.43, "electron_masses_by_direction_mₑ": {"in the ab plane": 0.54, "along c": 0.31}, "electron_density_of_states_mass_mₑ": 1.2, "effective_density_of_conduction_states_at_300_K_per_cm3": 3.5e+19, "conduction_bottom_at": "zone-boundary point k = (0, 0.5, 1)", "distance_to_the_next_conduction_band_eV": 1.08, "hole_mass_mₑ": 0.55, "hole_masses_by_direction_mₑ": {"in the ab plane": 0.42, "along c": 1.6}, "hole_density_of_states_mass_mₑ": 1.2, "effective_density_of_valence_states_at_300_K_per_cm3": 3.2e+19, "valence_top_at": "Γ", "distance_to_the_next_valence_band_eV": 0.0}, "ground_state": {"method": "r²SCAN", "program": "dft", "energy_above_hull_meV_per_atom": 0, "magnetic_order": "none"}, "notes_on_the_results": {"notes": ["Two bands meet at the valence top, to within 5 meV."]}, "run_times": {"this_property": ["r²SCAN single point with band energies, 2 runs (7 atoms, 75 k-points): 8 s (bands at 50 k-points) and 9 s (bands at 199 k-points) on 4 vCPUs (Intel Xeon).", "r²SCAN single point with band energies, 4 runs (7 atoms, 75 k-points): from 5 s (bands at 253 k-points) to 10 s (bands at 320 k-points) on 16 vCPUs (Intel Xeon), summing to 29 s.", "BoltzTraP2, band interpolation and Boltzmann transport (7 atoms, 5 bands, 715 irreducible k-points): 30 s on 4 vCPUs (AMD EPYC).", "Together these used 11 vCPU-minutes."]}}